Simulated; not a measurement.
{"formula": "TaNbAs2", "space_group": "Imm2", "property": "relaxed structure and formation energy", "method": {"name": "r²SCAN", "program": "dft", "known_error": "On compounds other than oxides and halides in our tests, it missed measured formation enthalpies by 0.06 eV per atom and volumes by 1.6% on average. Its competing phases and elements may have used any of our builds. Put on one zero, their energies agreed within 0.13 meV per atom in nine of ten, but about one magnetic run in fifty ended in another state."}, "notes": ["A learned potential took the relaxation's first steps, and DFT finished it. No distortion of lower symmetry was looked for, except any that an order of spins or orbitals brings, so the crystal may be unstable against one.", "The values with spin–orbit coupling rest on a further run, with no atom moved. All the others leave it out.", "The hull is built from a list of measured and predicted phases of these elements, in the same method. Most of those were relaxed by a learned potential and then loosely by DFT, which in a few left the potential's cell as it was.", "In our tests the cohesive energies of 22 transition metals missed by 0.4 eV per atom on average, and a compound carries its elements' errors in proportion.", "A label such as As1 counts that element's sites, in the structure's order.", "The formation energy is relative to bcc Ta, bcc Nb and black As (not its usual form).", "Our list of phases has no other structure of this formula, so none was compared."], "caution": "Some of these results are doubtful; see the notes after them.", "structure": {"cell": {"a": 3.444, "b": 3.456, "c": 11.74}, "sites": [["Ta", "2a", 0, 0, 0], ["Nb", "2b", 0, 0.5, 0.2503], ["As", "2a", 0, 0, 0.5822], ["As", "2b", 0, 0.5, 0.833]], "relaxed_in": "r²SCAN", "before_relaxation": {"source": "a calculated one from the Open Quantum Materials Database", "space_group": "Imm2", "cell": {"a": 3.47, "b": 3.474, "c": 11.757}, "sites": [["Ta", "2a", 0, 0, 0], ["Nb", "2b", 0, 0.5, 0.2501], ["As", "2a", 0, 0, 0.5824], ["As", "2b", 0, 0.5, 0.8325]]}}, "values": {"formation_energy_eV_per_atom": -0.716, "energy_above_hull_meV_per_atom": 0, "cohesive_energy_eV_per_atom": 5.75, "band_gap_eV": 0.0, "states_at_fermi_level_per_eV_per_atom": 0.05, "unenhanced_sommerfeld_coefficient_mJ_per_K2_per_mol_of_atoms": 0.13, "density_g_per_cm3": 10.07, "volume_Å3_per_atom": 17.46, "magnetic_order": "none", "formation_energy_with_spin_orbit_eV_per_atom": -0.716, "band_gap_with_spin_orbit_eV": 0.0, "states_at_fermi_level_with_spin_orbit_per_eV_per_atom": 0.05, "dimensions_of_bonding": 3, "is_polar": true, "nearest_neighbours_Å": {"Ta–As": 2.61, "Nb–As": 2.62}, "neighbours": {"Ta": "6 As (2 at 2.61 and 4 at 2.62 Å), 4 Nb (2 at 3.40 and 2 at 3.41 Å) and 4 Ta (2 at 3.44 and 2 at 3.46 Å) [TaAs₆ trigonal prism]", "Nb": "6 As (2 at 2.62 and 4 at 2.63 Å), 4 Ta (2 at 3.40 and 2 at 3.41 Å) and 4 Nb (2 at 3.44 and 2 at 3.46 Å) [NbAs₆ trigonal prism]", "As1": "2 Nb at 2.62 Å and 4 Ta at 2.62 Å", "As2": "2 Ta at 2.61 Å and 4 Nb at 2.63 Å"}, "lowest_mixture_of_other_formulas": [{"formula": "NbAs", "space_group": "I4_1md", "share_of_atoms": 0.5, "formation_energy_eV_per_atom": -0.792, "structure_is_from": "the Materials Project"}, {"formula": "TaAs", "space_group": "I4_1md", "share_of_atoms": 0.5, "formation_energy_eV_per_atom": -0.636, "structure_is_from": "the Materials Project"}], "energy_above_that_mixture_meV_per_atom": -2}, "notes_on_the_results": {"notes": ["The states at the Fermi level are averaged over about 0.1 eV. Its bands overlap so little that this average may be what gives it most of them, so they and the Sommerfeld coefficient are only rough.", "Through its 6 As, Ta shares faces with 2 Ta, edges with 2 Ta and 4 Nb, and corners with 4 Ta (Ta–As–Ta 137°) and 8 Nb. Through its 6 As, Nb shares faces with 2 Nb, edges with 4 Ta and 2 Nb, and corners with 8 Ta and 4 Nb (Nb–As–Nb 137°).", "The relaxed crystal is itself among the listed phases, one from OQMD.", "No lower state came from starting with parallel spins.", "It has no gap, as the valence and conduction bands overlap, by at least 0.13 eV.", "With spin–orbit coupling it has no gap, as the valence and conduction bands overlap by at least 0.07 eV. Without it there is none, as they overlap by at least 0.13 eV. The two overlaps come from different k-points, so a change in them needn't all be the coupling's.", "Its bands, in r²SCAN, touch or overlap only slightly, and that functional can close a real gap."]}, "run_times": {"relaxation_and_ground_state": ["The learned potential PET-MAD, first guess at the structure, which DFT may not use (4 atoms): 11 s on 4 vCPUs (AMD EPYC).", "r²SCAN single point, 4 runs (4 atoms): from 7 s (147 k-points, spin-polarised) to 16 s (480 k-points, spin-polarised, light settings) on 4 vCPUs (AMD EPYC), summing to 49 s.", "r²SCAN relaxation, 2 runs (4 atoms): 13 s (243 k-points, 5 steps) and 14 s (512 k-points, 4 steps) on 4 vCPUs (AMD EPYC).", "r²SCAN relaxation (4 atoms, 3,087 k-points, 5 steps): 17 s on 16 vCPUs (AMD EPYC).", "r²SCAN single point with band energies, 3 runs (4 atoms, 720 k-points): from 10 s (bands at 44 k-points) to 33 s (bands at 512 k-points) on 4 vCPUs (AMD EPYC), summing to 57 s.", "r²SCAN single point with band energies (4 atoms, 720 k-points, bands at 1,586 k-points): 16 s on 16 vCPUs (AMD EPYC).", "r²SCAN single point with density of states (4 atoms, 1,944 k-points): 24 s on 4 vCPUs (AMD EPYC).", "r²SCAN+SOC single point with density of states (4 atoms, 1,944 k-points): 30 s on 16 vCPUs (AMD EPYC).", "r²SCAN+SOC single point with band energies (4 atoms, 1,944 k-points, bands at 13 k-points): 22 s on 16 vCPUs (AMD EPYC).", "Together these used 34 vCPU-minutes."]}}